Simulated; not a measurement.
{"formula": "Sr7Zr(BO3)6", "space_group": "R-3", "property": "point defect", "of": {"defect": "Li on Sr's site", "site": ["Sr", "18f", 0.0415, 0.4618, 0.3177]}, "method": {"name": "HSE06 supercell at one k-point, with the atoms held where r²SCAN left them after a search in PBEsol, and corrected for its size", "program": "VASP 6.6.1, with our DFT code for the band gap and the permittivities, and pydefect 0.10.1 for the correction", "known_error": "Only two deep acceptors' levels were checked, which were 0.06 and 0.13 eV deeper than measured; it binds localised holes less deeply than our study in r²SCAN, by up to 2 eV in the widest gaps."}, "notes": ["Charges from +1 to −1 were calculated, in a supercell of 64 atoms whose images lie 9.6 Å apart. There, at one mean-value k-point, away from Γ, VASP relaxed nine defect structures with PBEsol, and then, with r²SCAN, the best at each charge that the defect held. A relaxation stops, often at its first step in the second functional, once it is predicted to gain under 4 meV more in the first or 8 meV in the second, and that gain is counted. One that runs out of steps may have up to 50 meV left. The size correction (after Kumagai and Oba) uses a static permittivity of 10.5 to 11.0 by axis. Of two sites it is on the one that is lowest at a charge of −1, by 0.42 eV in PBEsol. Its other charges were started only there, and on another site its levels may differ.", "Only the nearest neighbours are listed, so longer bonds may be left out.", "The remaining notes are on the crystal's structure and ground state.", "The gap in r²SCAN is typically 20 to 30% too narrow, by our tests."], "caution": "Some of these results are doubtful; see the notes after them.", "values": {"host_band_gap_eV": 5.86, "stable_charges": [0, -1], "further_charges_may_be_stable": true, "transition_levels": [{"charges": "0/-1", "above_valence_band_eV": 0.96, "below_conduction_band_eV": 4.91}]}, "structure": {"cell": {"a": 12.511, "c": 9.448}, "sites": [["Sr", "3a", 0, 0, 0], ["Sr", "18f", 0.0415, 0.4618, 0.3177], ["Zr", "3b", 0, 0, 0.5], ["B", "18f", 0.055, 0.1997, 0.2426], ["O", "18f", 0.0093, 0.7441, 0.7973], ["O", "18f", 0.0423, 0.1575, 0.3837], ["O", "18f", 0.0501, 0.8678, 0.1564]], "relaxed_in": "r²SCAN", "starting_structure": "a calculated one from the Materials Cloud three-dimensional crystals database, as copied in the data set Massive Atomic Diversity"}, "ground_state": {"method": "r²SCAN", "program": "our DFT code", "energy_above_hull_meV_per_atom": 0, "magnetic_order": "none"}, "notes_on_the_results": {"notes": ["VASP then ran HSE06 on two of the defect's structures and on the perfect cell, with the atoms held. Those are the states that were stable in r²SCAN or might become so, and the hybrid hasn't tested any other charge. The valence-band top is the perfect cell's highest level, moved by r²SCAN's step from its k-point to the true top, and the gap of 5.9 eV is HSE06's by our DFT code.", "As the Fermi level rises through the gap, the defect's charge goes from 0 to −1. (0/−1) lies 0.96 eV above the valence-band top and 4.91 eV below the conduction-band bottom. No positive state was found to be stable in the gap (but no starting structure put a second hole into the first one's distortion).", "Counting from the valence-band top, the study from r²SCAN's energies, in the same gap, has (0/−1) at 1.76 eV. That study's energy at a charge of 0 isn't plain r²SCAN's, whose self-interaction tends to spread a carrier. The trapped hole's energy is taken from its orbital, as calculated in the same structure without that carrier.", "At a charge of −1, it has 3 O at 1.93 to 2.00 Å, where Sr had 8 O at 2.48 to 2.93 Å and 1 B at 3.00 Å (of which 1 B is now 4.02 Å away and 5 O are now 3.18 to 3.91 Å away), and lies 1.0 Å off the site. At a charge of 0, with one unpaired electron and 92% of the atoms' spin on two O, it has 3 O at 1.89 to 1.99 Å, where Sr had 8 O at 2.48 to 2.93 Å and 1 B at 3.00 Å (of which 1 B is now 4.08 Å away and 5 O are now 3.27 to 3.96 Å away), and lies 1.1 Å off the site.", "With self-interaction taken out, the study in r²SCAN traps a hole 1.76 eV from the valence-band top, at a charge of 0. Methods can differ by half an eV or more on such a carrier, even on one structure.", "HSE06 often makes so wide a gap too narrow, by a few tenths of an eV or, in the widest, by over 2 eV, so levels may lie further from one edge or both than is given, and one just inside the true gap may be missed."]}, "run_times": {"this_property": ["Our DFT code, r²SCAN single point (32 atoms, 3×3×3 k-mesh): 14 s on 4 vCPUs (AMD EPYC).", "Our DFT code, HSE06 single point with band energies (32 atoms, 3×3×3 k-mesh, bands at 1 k-point): 97 s on 16 vCPUs (AMD EPYC).", "Our DFT code, r²SCAN single point with band energies (32 atoms, 54 k-points, bands at 4 k-points): 9 s on 16 vCPUs (AMD EPYC).", "Our DFT code, r²SCAN DFPT Γ-point phonons, permittivity and Born charges with their ground state (32 atoms, 3×3×3 k-mesh, further k-points of its own for the field's response): 60 s on 16 vCPUs (AMD EPYC).", "pydefect, finite-size charge corrections, 21 runs: 2 to 4 s each on 4 vCPUs, summing to 52 s.", "Its runs, timed or not, include those on the perfect crystal, and the semilocal search for the defect's structures."]}}